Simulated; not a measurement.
{"formula": "Na3Sr2EuBiSb2", "space_group": "Amm2", "property": "Mössbauer parameters", "of": {"nucleus": "121Sb"}, "method": {"name": "r²SCAN+rVV10", "program": "dft", "known_error": "In our tests its isomer shifts missed 16 measured ones by 0.5 mm/s on average, and its quadrupole couplings missed 83 measured ones of various elements, three of them Sb's, by 10% in the median."}, "notes": ["The parameters are for atoms at rest. Velocities are for the γ ray of 37.13 keV. The coupling is eQVzz, for the ground level's tabulated quadrupole moment Q of −543 mb (Stone, IAEA, INDC(NDS)-0833, 2021).", "The hyperfine field rests on the calculated magnetic order, leaves out its orbital and dipolar parts, and isn't given as a value. At Sb in Pd₂MnSb it was 15% too large (Phys. Rev. C 13, OSTI 7362589).", "The isomer shift is against InSb, from the density at the nucleus by a straight line that is fitted to the measured shifts of 16 sites. In our tests that line put InSb itself at +0.47 mm/s, and not at zero. How well it ranks similar crystals hasn't been tested.", "Spin–orbit coupling is left out, which can move the gradients at and beside Eu, Bi and Sb. In our tests it moved some heavy elements' by next to nothing, and Bi's in Bi₂Se₃ by over half.", "The gradients are those of the magnetic state, whose order, uneven filling of the orbitals or slight distortion can give a site a gradient or an asymmetry that the structure's symmetry forbids.", "The remaining notes are on the crystal's structure and ground state.", "r²SCAN can make the volume of a compound of divalent Eu 5% too small.", "r²SCAN puts europium's filled 4f states too high, so the real gap may be much wider than r²SCAN's.", "The ground state's two gaps alone don't show whether spin–orbit coupling has inverted the bands.", "With spin–orbit coupling a gap in r²SCAN+rVV10 is usually too narrow, unless the bands are inverted, so it needn't be nearer the real one than the gap without.", "r²SCAN+rVV10 can choose the wrong magnetic order, or give one to a crystal that really has none."], "caution": "The crystal's structure or ground state is in some doubt; see the notes after the results.", "values": {"sites": {"Sb": {"isomer_shift_mm_per_s": 1.48, "quadrupole_coupling_mm_per_s": -0.35, "Vzz_1e21_V_per_m2": 0.8, "asymmetry": 0.36, "Vzz_axis": "at 26° to its shortest bond (to Na)", "contact_hyperfine_field_T": null}}}, "structure": {"cell": {"a": 4.853, "b": 14.169, "c": 8.234}, "sites": [["Na", "2a", 0, 0, 0], ["Na", "4d", 0, 0.1221, 0.366], ["Sr", "4e", 0.5, 0.2112, 0.0313], ["Eu", "2b", 0.5, 0, 0.6628], ["Bi", "2b", 0.5, 0, 0.2476], ["Sb", "4d", 0, 0.1647, 0.7422]], "relaxed_in": "r²SCAN+rVV10", "starting_structure": "a calculated one from the Open Quantum Materials Database"}, "ground_state": {"method": "r²SCAN+rVV10", "program": "dft", "energy_above_hull_meV_per_atom": 2, "magnetic_order": "ferromagnetic", "kind_of_order_is_decided_in_this_method": false}, "notes_on_the_results": {"notes": ["At Sb the calculation gives a contact hyperfine field of −6.1 T, counted as positive along the crystal's net spin moment.", "By Löwdin's projections, Sb's valence shell holds 1.52 s and 4.23 p electrons, of which the p orbital along the axis of Vzz holds 1.42 electrons, and the two across it 1.40 each on average. These counts move charge from anions to cations, so they compare only between sites with like neighbours, and to about 0.03 electron. In our tests an imbalance of under 0.2 electron followed the gradient poorly. In a few test crystals an s electron was worth about −19 mm/s of shift, and a p electron +1.", "The remaining notes are on the crystal's structure and ground state.", "The magnetic order is undecided, since the lowest states are too close to rank with confidence.", "The gap depends on the order: in r²SCAN+rVV10 and on the same k-points, another state, with opposed spins and no net moment, has a gap that is 0.11 eV wider."]}, "run_times": {"this_property": ["r²SCAN+rVV10 single point with electric field gradients (9 atoms, 240 k-points, spin-polarised): 41 s on 16 vCPUs (AMD EPYC).", "r²SCAN+rVV10 single point (9 atoms, 240 k-points, spin-polarised): 39 s on 16 vCPUs (AMD EPYC).", "Together these used 21 vCPU-minutes."]}}